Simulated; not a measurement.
{"formula": "Fe3Ga", "space_group": "Pm-3m", "property": "a calculation that gave no result", "of": {"calculation": "a search for hops corrected by DFT", "settings": {"ion": "Fe", "by": "interstitial", "directions": 1}}, "method": {"name": "a search for hops corrected by DFT, for the crystal as relaxed in r²SCAN", "program": "UPET 0.3.1, and the DFT code"}, "notes": ["The remaining notes are on the crystal's structure and ground state.", "r²SCAN can give a metal moments that are too large, or that the real one lacks, and can choose the wrong order."], "caution": "The crystal's structure or ground state is in some doubt; see the notes after the results.", "structure": {"cell": {"a": 3.642}, "sites": [["Fe", "3c", 0, 0.5, 0.5], ["Ga", "1a", 0, 0, 0]], "relaxed_in": "r²SCAN", "starting_structure": "a measured one from the Crystallography Open Database"}, "ground_state": {"method": "r²SCAN", "program": "dft", "energy_above_hull_meV_per_atom": 0, "magnetic_order": "ferromagnetic"}, "notes_on_the_results": {"notes": ["No barrier is given for interstitial Fe, since DFT didn't settle the saddle in 10 steps from the learned potential's structure. The search ran in the learned potential PET-OMat, in a supercell of 64 atoms that repeats every 10.3 Å, with the crystal's lattice held. The interstitial is neutral, since the crystal is a metal. As the potential relaxes it, without DFT, the interstitial can rest in several forms. Form A is a pair of Fe atoms 1.96 Å apart that share one Fe site. Form B, which is 0.60 eV higher, is a pair of Fe atoms 1.93 Å apart that share one Fe site. Energies are counted from the interstitial's lowest form, and the potential's values, with the same correction for the cell's size, are in brackets. Those values, all of the potential's other figures below and the lengths of the hops come from structures that the potential relaxed and DFT didn't. The interstitial's hop calculated in r²SCAN is one from form A to form A, in which 3 atoms move together, by 1.18, 0.98 and 0.98 Å, with its saddle at 0.29 eV (0.30). DFT's steps broke off before they had settled the saddle at 0.29 eV, so that energy is only the last step's, and is no result. The potential's own energies, on structures that it relaxed and DFT didn't, give 0.30 eV. Taken as they stand, DFT's give a path in all three directions at 0.29 eV, which includes +0.06 eV for the cell's size, from structures that the potential relaxed and DFT didn't. That figure comes from a run that broke down, so it is no result. For such a defect a potential can be much farther from DFT than for a simple ion in a salt. In the supercell the potential has 0.24 eV for the saddle that limits its own easiest path, and on the same structures, with no atom moved, a second potential, MACE-MPA-0, has 0.27 eV.", "The remaining notes are on the crystal's structure and ground state.", "Only estimates put some other structures of this formula higher, so one may still be lower. They rest partly on a stored DFT result in the DFT code's r²SCAN, and partly on a structure that a learned potential relaxed, and DFT didn't."]}, "run_times": {"this_calculation": ["The learned potential PET-OMat, relaxations and nudged elastic bands for an interstitial's hops, then single points of the smaller cell in MACE-MPA-0 (65 atoms, at least 1 path, minima and saddles relaxed again with 257 atoms): 95 s on 16 vCPUs (AMD EPYC).", "The learned potential PET-OMat, finite-difference Hessian to precondition DFT's steps, 2 runs (65 atoms): 47 to 53 s each on 4 vCPUs (AMD EPYC).", "r²SCAN single point, 13 runs (65 atoms, 4×4×4 k-mesh, spin-polarised): 1.8 to 9.2 min each on 16 vCPUs, summing to 63 min.", "Together these used 17 vCPU-hours."]}}